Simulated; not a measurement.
{"formula": "BaSb2", "space_group": "P2_1/m", "property": "Bader charges", "method": {"name": "r²SCAN+rVV10, with Bader's analysis of the density", "program": "our DFT code", "known_error": "In our tests on over 100 crystals, our DFT code's and VASP's mean charges of an element differed by 0.01 e in the median, and by about 0.3 e at most, in perchlorates, where our DFT code's match a calculation with all the electrons."}, "notes": ["Sites are numbered by element in the order of the structure's list, and are given only where an element's atoms differ by 0.05 e or more.", "A Bader charge is not an oxidation state: in a salt it's usually smaller, and in an alloy it also counts how the atoms share the space.", "Our own script averages the atoms' charges, and gives any maximum of the density on a bond between two like atoms of a non-metal or metalloid to those atoms.", "Electrons between the atoms, as in an electride, count as an atom's unless the density has a maximum there.", "The values leave out spin–orbit coupling."], "caution": "The crystal's structure or ground state is in some doubt; see the notes after the results.", "values": {"mean_charges_e": {"Ba": 1.26, "Sb": -0.63}, "charges_of_unlike_sites_e": {"Sb1": -0.7, "Sb2": -0.56}, "mean_basin_volumes_Å3": {"Ba": 28.5, "Sb": 38.7}}, "structure": {"cell": {"a": 5.194, "b": 4.388, "c": 9.47, "beta": 101.14}, "sites": [["Ba", "2e", 0.0859, 0.25, 0.2151], ["Sb", "2e", 0.4536, 0.25, 0.8965], ["Sb", "2e", 0.6704, 0.25, 0.4782]], "relaxed_in": "r²SCAN+rVV10", "starting_structure": "a calculated one from the Materials Project"}, "ground_state": {"method": "r²SCAN+rVV10", "program": "our DFT code", "energy_above_hull_meV_per_atom": 0, "magnetic_order": "none"}, "notes_on_the_results": {"notes": ["The remaining notes are on the crystal's structure and ground state.", "The ground state's bands, in r²SCAN+rVV10, touch or overlap only slightly, and that functional can close a real gap."]}, "run_times": {"this_property": ["Our DFT code, r²SCAN+rVV10 single point with Bader charges (6 atoms, 432 k-points): 7 s on 16 vCPUs (AMD EPYC)."]}}